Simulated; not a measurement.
{"formula": "Tl2AgGdI6", "space_group": "P-3", "property": "magnetic ground state among collinear orders", "method": {"name": "r²SCAN+rVV10", "program": "dft", "known_error": "On compounds whose moments are Gd's in our tests, it told rightly whether a magnet has a net moment or is an antiferromagnet in 74 of 88, and gave a net moment to 14 of the 68 antiferromagnets. Its competing phases and elements may have used any of our builds. Put on one zero, their energies agreed within 0.13 meV per atom in nine of ten, but about one magnetic run in fifty ended in another state."}, "notes": ["The moments are spins alone, and a site's is that within a sphere whose radius is about 0.4 of its atom's shortest bond.", "The values with spin–orbit coupling rest on a further run, with no atom moved and the spins started along c. All the others leave it out.", "The gap of a halide in r²SCAN+rVV10 is typically 25 to 35% too narrow, by our tests.", "With spin–orbit coupling a gap in r²SCAN+rVV10 is usually too narrow, so it needn't be nearer the real one than the gap without."], "caution": "Some of these results are doubtful; see the notes after them.", "structure": {"cell": {"a": 8.153, "c": 6.976}, "sites": [["Tl", "2d", "1/3", "2/3", 0.3862], ["Ag", "1a", 0, 0, 0], ["Gd", "1b", 0, 0, 0.5], ["I", "6g", 0.0806, 0.3383, 0.753]], "relaxed_in": "r²SCAN+rVV10", "starting_structure": "a calculated one, made by putting other elements into a structure from the Materials Project or the Crystallography Open Database and relaxing it with the learned potential PET-OMat"}, "values": {"magnetic_order": "ferromagnetic", "kind_of_order_is_decided_in_this_method": false, "net_moment_μB_per_formula_unit": 7.0, "magnetisation_T": 0.2, "site_moments_μB": {"Gd": 7.01}, "with_spin_orbit": {"sizes_of_spin_moments_μB": {"Gd": 6.98}, "net_spin_moment_μB_per_formula_unit": 6.98}, "without_it_on_the_same_k_points": {"sizes_of_spin_moments_μB": {"Gd": 7.01}, "net_spin_moment_μB_per_formula_unit": 7.0}}, "ground_state": {"method": "r²SCAN+rVV10", "program": "dft", "energy_above_hull_meV_per_atom": 28}, "notes_on_the_results": {"notes": ["The crystal's relaxation began in space group C2 with 10 atoms in the primitive cell, and didn't keep that symmetry, though it ended within 0.03 Å of some that it had lacked.", "The magnetic order is undecided, since the lowest states are too close to rank with confidence. One of them has opposed spins and no net moment, and the values are for another. The spins lie 7.2 Å or more apart and hardly couple, so they would be paramagnetic at all but the lowest temperatures.", "This is the lowest state found from ten collinear starts. With the two compared states relaxed and with the full k-points, the best other state, in which the share of Gd–Gd pairs that are opposed is none at 7.18 Å, all at 8.26 Å and half at 8.28 Å, lies within 0.1 meV per Gd of it.", "Parallel spins gain 114 meV per Gd by a distortion that changes the crystal's symmetry, to which an opposed order led, and the comparison allows for that."]}}